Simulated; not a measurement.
{"formula": "NaAgGa2S4", "space_group": "I-4", "property": "effective masses", "method": {"name": "r²SCAN without spin–orbit coupling or phonons, as the bare bands' conductivity masses, averaged over each edge's carriers at 300 K", "program": "The DFT code and BoltzTraP2 26.3.1", "known_error": "In our tests against HSE06 with spin–orbit coupling, r²SCAN's mean masses were 8% off for the electrons of 12 semiconductors and 13% off for the holes of nine, which were mostly too light."}, "notes": ["A carrier's mass is the harmonic mean over directions.", "The distance to the next band is the least at one k-point, among the states within 0.1 eV of the edge.", "Coordinates of k are in the reciprocal axes of the conventional cell.", "The remaining notes are on the crystal's structure and ground state.", "r²SCAN puts Cu's and Ag's filled d levels too high, so such a compound's gap is typically 0.6 to 1.1 eV too narrow, and can close."], "caution": "Some of these results are doubtful; see the notes after them.", "values": {"electron_mass_mₑ": 0.24, "electron_masses_by_direction_mₑ": {"in the ab plane": 0.23, "along c": 0.25}, "electron_density_of_states_mass_mₑ": 0.23, "effective_density_of_conduction_states_at_300_K_per_cm3": 2.8e+18, "conduction_bottom_at": "Γ", "distance_to_the_next_conduction_band_eV": 1.25, "hole_mass_mₑ": 2.7, "hole_masses_by_direction_mₑ": {"in the ab plane": 2.0, "along c": 9.5}, "hole_density_of_states_mass_mₑ": 8.9, "effective_density_of_valence_states_at_300_K_per_cm3": 6.6e+20, "valence_top_at": "near k = (0.02, 0.59, 0)", "distance_to_the_next_valence_band_eV": 0.32}, "structure": {"cell": {"a": 5.988, "c": 9.918}, "sites": [["Na", "2a", 0, 0, 0], ["Ag", "2c", 0, 0.5, 0.25], ["Ga", "2b", 0, 0, 0.5], ["Ga", "2d", 0, 0.5, 0.75], ["S", "8g", 0.1998, 0.2426, 0.629]], "relaxed_in": "r²SCAN", "starting_structure": "a calculated one from the Open Quantum Materials Database"}, "ground_state": {"method": "r²SCAN", "program": "dft", "energy_above_hull_meV_per_atom": 11, "magnetic_order": "none"}, "notes_on_the_results": {"notes": ["HSE06 puts the valence top at Γ, so the holes' masses may differ from these."]}, "run_times": {"this_property": ["r²SCAN single point with band energies, 3 runs (8 atoms, 4×4×4 k-mesh): from 6 s (bands at 1 k-point) to 15 s (bands at 75 k-points) on 4 vCPUs (AMD EPYC), summing to 32 s.", "r²SCAN single point with band energies, 4 runs (8 atoms, 4×4×4 k-mesh): from 10 s (bands at 265 k-points) to 20 s (bands at 320 k-points) on 16 vCPUs (AMD EPYC), summing to 52 s.", "BoltzTraP2, band interpolation and Boltzmann transport (8 atoms, 4 bands, 642 irreducible k-points): 22 s on 4 vCPUs (Intel Xeon).", "Together these used 17 vCPU-minutes."]}}